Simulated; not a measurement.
{"formula": "K2UTiSe4", "space_group": "P2/m", "property": "effective masses", "method": {"name": "r²SCAN+rVV10 without spin–orbit coupling or phonons, as the bare bands' conductivity masses, averaged over each edge's carriers at 300 K", "program": "The DFT code and BoltzTraP2 26.3.1", "known_error": "We have no test on magnets or on f bands, whose masses depend strongly on the functional."}, "notes": ["A carrier's mass is the harmonic mean over directions.", "The distance to the next band is the least at one k-point, among the states within 0.1 eV of the edge.", "A density-of-states mass is that of one band with both spins which would hold as many carriers.", "The moments are held in their order, which a real crystal may have lost at 300 K. Another order, even of nearly the same energy, can halve or double a heavy mass.", "Values are capped at 50 mₑ. A heavier mass is only rough, and the interpolation's noise can make it far too light.", "In reality an actinide's 5f bands are much changed by spin–orbit coupling and by correlation, which are left out, so the figures for any edge that is made of them are only a rough guide.", "Coordinates of k are in the reciprocal axes of the conventional cell.", "The remaining notes are on the crystal's structure and ground state.", "A partly filled 5f shell has several states in r²SCAN, and a calculation can end in one that is up to 0.1 eV per atom above the lowest, with another gap and another ranking of the magnetic orders.", "The ground state's moments on uranium are the spins alone, without the orbital moments that spin–orbit coupling brings. The real moments on uranium, and their order, may be quite different, or they may vanish.", "r²SCAN puts the filled 5f levels of uranium too high and the empty ones too low, so the real gap may be much wider than r²SCAN's.", "The ground state's two gaps alone don't show whether spin–orbit coupling has inverted the bands.", "With spin–orbit coupling a gap in r²SCAN+rVV10 is usually too narrow, unless the bands are inverted, so it needn't be nearer the real one than the gap without.", "r²SCAN+rVV10 can choose the wrong magnetic order, or give one to a crystal that really has none."], "caution": "Some of these results are doubtful; see the notes after them.", "values": {"electron_mass_mₑ": 1.2, "electron_masses_by_direction_mₑ": {"along b": 0.71, "at 6° from a": 1.3, "at 6° from the normal to the ab plane": 4.2}, "electron_density_of_states_mass_mₑ": 1.5, "effective_density_of_conduction_states_at_300_K_per_cm3": 4.6e+19, "conduction_bottom_at": "near k = (0.29, 0, −0.29)", "distance_to_the_next_conduction_band_of_its_spin_eV": 0.21, "distance_to_the_conduction_bottom_of_the_other_spin_eV": 0.48, "hole_mass_mₑ": 1.4, "hole_masses_by_direction_mₑ": {"along b": 0.49, "at 4° from the normal to the bc plane": 25, "at 4° from c": "over 50"}, "hole_density_of_states_mass_mₑ": 3.4, "effective_density_of_valence_states_at_300_K_per_cm3": 1.6e+20, "valence_top_at": "zone-boundary point k = (0.5, 0, −0.5)", "distance_to_the_next_valence_band_of_its_spin_eV": 0.08, "distance_to_the_valence_top_of_the_other_spin_eV": 1.59}, "structure": {"cell": {"a": 6.928, "b": 4.109, "c": 7.945, "beta": 107.5}, "sites": [["K", "1a", 0, 0, 0], ["K", "1e", 0.5, 0.5, 0], ["U", "1f", 0, 0.5, 0.5], ["Ti", "1g", 0.5, 0, 0.5], ["Se", "2m", 0.2498, 0, 0.7096], ["Se", "2n", 0.2823, 0.5, 0.3043]], "relaxed_in": "r²SCAN+rVV10", "starting_structure": "a calculated one from the Alexandria database"}, "ground_state": {"method": "r²SCAN+rVV10", "program": "dft", "energy_above_hull_meV_per_atom": 14, "magnetic_order": "ferromagnetic", "kind_of_order_is_decided_in_this_method": false}, "notes_on_the_results": {"notes": ["Spin–orbit coupling, which is left out, takes much of r²SCAN+rVV10's gap, so the real masses may be far from these, and even several times lighter.", "The valence band comes within 0.02 eV of its top at a point near k = (0.29, 0, −0.29) too.", "Holes, whose edge lies at the zone-boundary point k = (0.5, 0, −0.5): 0.49 mₑ along b, 24.6 at 4° from the normal to the bc plane and 64 at 4° from c, with a harmonic mean of 1.42. Their band comes within 0.02 eV of that edge at a point near k = (0.29, 0, −0.29), where the gap counts as direct. Their density-of-states mass, that of one band with both spins which would hold as many carriers as all their valleys do, is 3.40 mₑ. At the edge's own wavevector, the next band of its spin lies 0.18 eV lower. Among the states within 0.1 eV of the edge, that vertical distance falls to about 0.08 eV. The other spin's edge lies about 1.59 eV lower.", "HSE06 puts a band edge in another valley, so the masses may differ from these.", "The gap of these bands, 0.23 eV, is well under HSE06's, 1.15, so their edges may be other states than the real ones, or have other shapes.", "The real crystal may be a metal, without these band edges.", "The remaining notes are on the crystal's structure and ground state.", "The magnetic order is undecided, since an order that lay near or below parallel spins in rougher runs has no final run on this structure."]}, "run_times": {"this_property": ["r²SCAN+rVV10 single point with band energies, 6 runs (8 atoms, 200 k-points, spin-polarised): from 24 s (bands at 2 k-points) to 1.8 min (bands at 320 k-points) on 16 vCPUs (Intel Xeon), summing to 5.9 min.", "BoltzTraP2, band interpolation and Boltzmann transport (8 atoms, 7 bands, 646 irreducible k-points): 19 s on 4 vCPUs (AMD EPYC).", "Together these used 96 vCPU-minutes."]}}